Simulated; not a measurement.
{"formula": "AgGeBO4", "space_group": "I-4", "property": "large polarons", "method": {"name": "r²SCAN, by Fröhlich's model and Feynman's solution of it, from the band masses, the Born charges and the vibrations at Γ", "program": "dft", "known_error": "In our tests on six simple semiconductors and halides, the electrons' coupling lay within 20% of the value that follows from measurements in five (listed by Devreese, arXiv:cond-mat/0004497) and was half of it in CuCl (whose measured phonon we took from memory), and holes, edges of d or f bands and compounds of Pb, Bi or Po weren't tested."}, "notes": ["Masses are in electron masses, at the polar phonons' energy from each band edge, and α is the Fröhlich coupling. The model leaves out short-range forces, which can trap a carrier whatever its α.", "Here k is in the reciprocal vectors of the cell that is given.", "The remaining notes are on the crystal's structure and ground state.", "r²SCAN puts Cu's and Ag's filled d levels too high, so such a compound's gap is typically 0.8 to 1.5 eV too narrow, and can close."], "values": {"electron_frohlich_coupling": 1.6, "electron_polaron_binding_meV": 112, "electron_polaron_mass_m_e": 0.55, "hole_frohlich_coupling": 5.17, "hole_polaron_binding_meV": 384, "hole_polaron_mass_m_e": null, "mean_longitudinal_polar_phonon_meV": 68}, "structure": {"cell": {"a": 4.872, "c": 7.034}, "sites": [["Ag", "2a", 0, 0, 0], ["Ge", "2b", 0, 0, 0.5], ["B", "2c", 0, 0.5, 0.25], ["O", "8g", 0.1214, 0.2767, 0.3646]], "relaxed_in": "r²SCAN", "starting_structure": "a calculated one from the Open Quantum Materials Database"}, "ground_state": {"method": "r²SCAN", "program": "dft", "energy_above_hull_meV_per_atom": 47, "magnetic_order": "none"}, "notes_on_the_results": {"notes": ["ε∞ is 3.33 and ε₀ is 7.40, and 1/ε∞ − 1/ε₀, as a mean over directions, is 0.165. The longitudinal polar modes that screen most lie between 15 and 129 meV. One mean stands for them only roughly.", "Electrons, at Γ: the conductivity mass is 0.41, and α uses ⟨√m⟩² = 0.41. Summed over the polar modes, α is 1.60, and with a mean phonon of 68 meV the length √(ħ/2mω) is 11.7 Å. The polaron is bound by 112 meV, and its mass is 0.55.", "Holes, at a point near k = (0.14, 0.64, 0): the conductivity mass is 3.7, and α uses ⟨√m⟩² = 4.2. Summed over the polar modes, α is 5.17, and with a mean phonon of 69 meV the length √(ħ/2mω) is 3.6 Å. The polaron is bound by 384 meV, and its mass is 26. With the band's anisotropy, the coupling is taken to add to the polaron's mass as α = 6.04 would in a round band. By direction and band, the masses run from about 2.3 to 11 or more, so one mass stands for them only roughly. The polaron's mass counts as no value, since at so strong a coupling it rises steeply with any error in α, and the carrier may trap itself. At 0.51 Å⁻¹ from this edge the band is still within 0.02 eV of it, where even the heaviest fitted mass would put it 0.10 eV away. So the band is flatter along that way than the model takes it to be, or has another valley there, and these carriers' values are rough."]}, "run_times": {"this_property": ["r²SCAN DFPT Γ-point phonons, permittivity and Born charges with their ground state (7 atoms, 6×6×6 k-mesh, further k-points of its own for the field's response): 24 s on 16 vCPUs (Intel Xeon).", "r²SCAN single point with band energies, 3 runs (7 atoms, 5×5×5 k-mesh): from 3 s (bands at 1 k-point) to 12 s (bands at 197 k-points) on 4 vCPUs (AMD EPYC), summing to 21 s.", "Together these used 7.8 vCPU-minutes."]}}